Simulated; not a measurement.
{"formula": "KCr(SO4)2", "space_group": "P-3", "property": "vacancy", "of": {"defect": "K vacancy", "charge": 0}, "method": {"name": "r²SCAN+U (U = 1 eV on Cr) supercell, relaxed in a fixed cell", "program": "dft", "known_error": ""}, "notes": ["It is in a ferromagnetic supercell of 108 atoms that repeats every 11.5 Å.", "In the compound the chemical potential of K is at most its element's, and wherever it is lower, the vacancy costs less by as much.", "Only the neutral defect was calculated, though in a crystal with a gap a charged one may cost less.", "The remaining notes are on the crystal's structure and ground state.", "In our tests on oxides, the gap in r²SCAN with a U missed measured ones by 0.5 eV on average, and was about as often too wide as too narrow.", "r²SCAN+U can choose the wrong magnetic order, or give one to a crystal that really has none."], "caution": "The crystal's structure or ground state is in some doubt; see the notes after the results.", "structure": {"cell": {"a": 4.769, "c": 8.029}, "sites": [["K", "1a", 0, 0, 0], ["Cr", "1b", 0, 0, 0.5], ["S", "2d", "1/3", "2/3", 0.2898], ["O", "2d", "1/3", "2/3", 0.1093], ["O", "6g", 0.0594, 0.3561, 0.352]], "relaxed_in": "r²SCAN+U (U = 1 eV on Cr)", "starting_structure": "a calculated one from the Open Quantum Materials Database"}, "values": {"formation_energy_with_its_atom_put_in_its_element_eV": 5.97, "element_as": "bcc K (space group Im-3m)", "change_of_net_moment_muB": -1.0}, "ground_state": {"method": "r²SCAN+U", "program": "dft", "energy_above_hull_meV_per_atom": 0, "magnetic_order": "ferromagnetic", "kind_of_order_is_decided_in_this_method": false}, "notes_on_the_results": {"notes": ["Relaxing moves the nearest atoms: 12 O by 0.04 Å outwards on average.", "The crystal's gap in r²SCAN+U is 3.46 eV, and the vacancy leaves 1.0 empty states about 0.1 eV above the valence band. Further empty levels lie down to about 0.1 eV under the conduction band.", "If K's charge in the crystal is +1, as was assumed, its vacancy leaves one hole. A U can hold it on single atoms, so relaxations were started with it on chosen atoms, and with none chosen. In the lowest, no single atom with a U takes up much of it. Every start ended in that state. No start put a hole on an anion. Other placements may be lower.", "A learned potential (PET-OMat) gave DFT its first guess, and found no other low minimum by pushing the atoms around this vacancy.", "The remaining notes are on the crystal's structure and ground state.", "The magnetic order is undecided, since the lowest states are too close to rank with confidence."]}, "run_times": {"this_property": ["The learned potential PET-OMat, relaxations of a supercell with a vacancy (107 atoms, 1 defect position): 4.0 min on 16 vCPUs (AMD EPYC).", "r²SCAN+U relaxation in a fixed cell, 4 runs (4 k-points, spin-polarised): from 34 s (108 atoms, 5 steps) to 92 s (107 atoms, 6 steps) on 16 vCPUs, summing to 4.1 min.", "r²SCAN+U single point (12 atoms, 36 k-points, spin-polarised): 7 s on 4 vCPUs (AMD EPYC).", "r²SCAN+U single point, 2 runs (spin-polarised): 6 s (12 atoms, 243 k-points) and 1.7 min (107 atoms, 3×3×3 k-mesh) on 16 vCPUs.", "Together these used 2.6 vCPU-hours.", "Its runs, timed or not, include those on the perfect crystal, but not any shared ones behind its element's energy."]}}